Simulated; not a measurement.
{"formula": "LiNbO3", "space_group": "R3c", "property": "electric field gradients and quadrupole couplings", "method": {"name": "r²SCAN", "program": "dft", "known_error": "In our tests on 74 crystals, 83 quadrupole couplings of various elements lay typically 10% from the measured ones, and within 25% four times in five, though small ones can be far off."}, "notes": ["The gradients are for atoms at rest. Vzz is the tensor's principal value of largest size. A coupling is the size of eQVzz/h, for the isotope's tabulated quadrupole moment Q (Stone, IAEA, INDC(NDS)-0833, 2021).", "The remaining notes are on the crystal's structure and ground state.", "In a wide-gap oxide of Ti, V, Nb, Ta, Mo or W, the gap in r²SCAN is typically 0 to 15% below the measured edge of absorption, by our tests."], "caution": "Some of these results are doubtful; see the notes after them.", "values": {"sites": {"Li": {"Vzz_1e21_V_per_m2": 0.057, "asymmetry": 0.0, "isotope": "7Li", "quadrupole_coupling_size_MHz": 0.055, "highest_NQR_line_MHz": 0.028}, "Nb": {"Vzz_1e21_V_per_m2": 3.26, "asymmetry": 0.0, "Vzz_axis": "along c", "isotope": "93Nb", "quadrupole_coupling_size_MHz": 25.2, "highest_NQR_line_MHz": 4.2}, "O": {"Vzz_1e21_V_per_m2": 2.04, "asymmetry": 0.91, "isotope": "17O", "quadrupole_coupling_size_MHz": 1.26, "highest_NQR_line_MHz": 0.339}}}, "structure": {"cell": {"a": 5.138, "c": 13.885}, "sites": [["Li", "6a", 0, 0, 0], ["Nb", "6a", 0, 0, 0.218], ["O", "18b", 0.0448, 0.3436, 0.281]], "relaxed_in": "r²SCAN", "starting_structure": "a calculated one from the Materials Project"}, "measured": ["The measured quadrupole coupling of its Li atoms is 0.0552 MHz, for ⁷Li (quoted by Lynch, thesis, 2017).", "The measured quadrupole coupling of its Nb atoms is 22.02 MHz, for ⁹³Nb (quoted by Lynch, thesis, 2017)."], "ground_state": {"method": "r²SCAN", "program": "dft", "energy_above_hull_meV_per_atom": 0, "magnetic_order": "none"}, "notes_on_the_results": {"notes": ["By Löwdin's projections, Nb's d orbitals hold 3.04 electrons, and dxy + dx²−y² − (dxz + dyz)/2 − dz² is +0.03, with z along the axis of Vzz. These counts move charge from anions to cations, so they compare only between sites with like neighbours, and to about 0.03 electron. A positive imbalance makes Vzz more positive, but uneven p orbitals, which aren't counted, often outweigh it.", "Where the asymmetry is near 1, Vzz's sign and axis say little.", "The remaining notes are on the crystal's structure and ground state.", "The crystal's relaxation began in space group P1 with 40 atoms in the primitive cell, and ended within 0.03 Å of the higher symmetry of space group R3c."]}, "run_times": {"this_property": ["r²SCAN single point with electric field gradients (10 atoms, 432 k-points): 9 s on 4 vCPUs (AMD EPYC).", "r²SCAN single point (10 atoms, 432 k-points): 10 s on 4 vCPUs (AMD EPYC).", "Together these used 76 vCPU-seconds."]}}